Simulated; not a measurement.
{"formula": "C7H7IN2O3", "space_group": "P-1", "property": "refractive index and optical absorption", "method": {"name": "r²SCAN+rVV10 by independent particles, moved to HSE06's gap, without excitons, local fields, phonons or spin–orbit coupling", "program": "dft", "known_error": "In our tests on three crystals of molecules or rare-gas atoms the refractive index was 6 to 9% too high, partly because their relaxed cells are denser than the measured ones."}, "notes": ["Local fields, which are strong in a molecule or a molecular ion, would lower the index most along its bonds, and can halve the birefringence, though they hardly changed a carbonate's. If p, d or f levels of I form a band edge, spin–orbit coupling mixes them, which can brighten a weak or forbidden transition, though not one that parity forbids, and can shrink the spread between polarisations.", "The onsets rest on HSE06's gap, which is too narrow in such crystals, and leave out excitons, which lower a real edge and so take back much of that error, or reverse it. In our two tests, that gap lay 0.3 and 0.4 eV above the measured edge of absorption.", "Coordinates of k are in the reciprocal axes of the conventional cell."], "caution": "The crystal's structure or ground state is in some doubt; see the notes after the results.", "values": {"refractive_index_at_long_wavelengths": 2.01, "electronic_permittivity": 4.03, "refractive_index_at_589_nm": 2.33, "refractive_index_at_589_nm_by_polarisation": {"at 35° from a": 1.59, "at 39° from b": 2.06, "at 56° from c": 3.09}, "birefringence_at_long_wavelengths": 0.839, "birefringence_at_589_nm": 1.507, "abbe_number": null, "onset_of_direct_absorption_at_1_per_μm_eV": 2.4, "onset_above_band_gap_eV": 0.04, "onset_of_direct_absorption_at_10_per_μm_eV": 2.56, "direct_absorption_at_589_nm_per_μm": 0, "efficiency_of_an_ideal_solar_cell_0.5_μm_thick_by_direct_absorption_percent": 14.3}, "structure": {"cell": {"a": 8.061, "b": 7.979, "c": 8.198, "alpha": 111.59, "beta": 114.09, "gamma": 94.13}, "sites": [["C", "2i", 0.0151, 0.4958, 0.2709], ["C", "2i", 0.0446, 0.3413, 0.7029], ["C", "2i", 0.0757, 0.6657, 0.9104], ["C", "2i", 0.1965, 0.3388, 0.8601], ["C", "2i", 0.225, 0.6602, 0.0668], ["C", "2i", 0.2768, 0.9761, 0.2845], ["C", "2i", 0.2914, 0.4957, 0.0466], ["H", "2i", 0.0285, 0.7797, 0.4392], ["H", "2i", 0.024, 0.7887, 0.9242], ["H", "2i", 0.131, 0.9642, 0.2573], ["H", "2i", 0.3009, 0.0304, 0.1893], ["H", "2i", 0.3711, 0.0686, 0.4395], ["H", "2i", 0.4958, 0.3912, 0.201], ["H", "2i", 0.5036, 0.6169, 0.3323], ["O", "2i", 0.2225, 0.347, 0.411], ["O", "2i", 0.2652, 0.643, 0.5857], ["O", "2i", 0.3208, 0.8004, 0.2521], ["N", "2i", 0.1757, 0.4952, 0.431], ["N", "2i", 0.4361, 0.4988, 0.2046], ["I", "2i", 0.2837, 0.0917, 0.8221]], "relaxed_in": "r²SCAN+rVV10", "starting_structure": "a measured one from the Crystallography Open Database"}, "ground_state": {"method": "r²SCAN+rVV10", "program": "dft", "energy_above_hull_meV_per_atom": 412, "magnetic_order": "none"}, "notes_on_the_results": {"notes": ["Every transition is moved up by 0.65 eV, which makes the least direct gap 2.38 eV, as in HSE06. The band gap in HSE06 is 2.35 eV, and without phonons nothing is absorbed between the two.", "The transition across r²SCAN+rVV10's least direct gap, at the zone-boundary point k = (0, 0.5, 0), is forbidden or nearly so: its Kane energy 2|p|²/m is under 0.01 eV. The first transition at that point whose mean Kane energy is 1 eV or more lies 0.33 eV higher.", "Some polarisation reaches 1 per μm at 2.38 eV, and at 2.65 eV all of them do, a spread of 0.27 eV. The first polarisation lies at 51° from a and the last nearly perpendicular to the ac plane, 88° apart.", "Up to 9 eV, the mean ε₂, smoothed by 0.1 eV, has 5 peaks, of which the lowest in energy and the most prominent are 8.9 at 2.7 eV, 3.0 at 4.9 eV, 2.3 at 6.6 eV and 3.9 at 8.0 eV.", "The mean index rises by 1.0434 from 656 to 486 nm, for an Abbe number of 1.3, which doesn't count, since the crystal absorbs at or near those wavelengths.", "Sunlight (AM1.5G) offers 8.1 mA/cm² above the band gap of 2.35 eV, of which a film 500 nm thick on a mirror, with no reflection at its front, absorbs 7.6. With only the radiative loss of a perfect absorber with that gap, a film's efficiency would be 14.3%.", "The remaining notes are on the crystal's structure and ground state.", "In our tests on crystals of molecules, so narrow a gap in r²SCAN+rVV10 was typically 25 to 40% narrower than HSE06's, which may itself be too narrow."]}, "run_times": {"this_property": ["HSE06 single point with band energies (40 atoms, 3×3×3 k-mesh, bands at 7 k-points): 15 s on 32 vCPUs (AMD EPYC).", "r²SCAN+rVV10 single point with independent-particle optics (40 atoms, 48 k-points, 182 bands, k·p interpolation between the k-points): 23 s on 16 vCPUs (AMD EPYC).", "r²SCAN+rVV10 single point with independent-particle optics (40 atoms, 48 k-points, 1 k-point for the optics, 53 empty bands): 19 s on 16 vCPUs (AMD EPYC).", "Together these used 19 vCPU-minutes."]}}